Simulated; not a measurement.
{"formula": "Sr3Ga3TaSi2O14", "space_group": "P321", "property": "effective masses", "method": {"name": "r²SCAN without spin–orbit coupling or phonons, as the bare bands' conductivity masses, averaged over each edge's carriers at 300 K", "program": "The DFT code and BoltzTraP2 26.3.1"}, "notes": ["A carrier's mass is the harmonic mean over directions.", "The distance to the next band is the least at one k-point, among the states within 0.1 eV of the edge.", "Coordinates of k are in the reciprocal axes of the conventional cell.", "The remaining notes are on the crystal's structure and ground state.", "In a wide-gap oxide of Ti, V, Nb, Ta, Mo or W, the gap in r²SCAN is typically 0 to 15% below the measured edge of absorption, by our tests."], "caution": "Some of these results are doubtful; see the notes after them.", "structure": {"cell": {"a": 8.305, "c": 5.079}, "sites": [["Sr", "3e", 0.4282, 0, 0], ["Ga", "3f", 0.7457, 0, 0.5], ["Ta", "1a", 0, 0, 0], ["Si", "2d", "1/3", "2/3", 0.5357], ["O", "2d", "1/3", "2/3", 0.2214], ["O", "6g", 0.0949, 0.2218, 0.2311], ["O", "6g", 0.167, 0.6927, 0.6692]], "relaxed_in": "r²SCAN", "starting_structure": "a measured one from the Crystallography Open Database"}, "values": {"electron_mass_mₑ": 0.7, "electron_masses_by_direction_mₑ": {"in the ab plane": 1.1, "along c": 0.41}, "electron_density_of_states_mass_mₑ": 0.72, "effective_density_of_conduction_states_at_300_K_per_cm3": 1.5e+19, "conduction_bottom_at": "Γ", "distance_to_the_next_conduction_band_eV": 0.74, "hole_mass_mₑ": 5.6, "hole_masses_by_direction_mₑ": {"in the ab plane": 20, "along c": 2.3}, "hole_density_of_states_mass_mₑ": 13, "effective_density_of_valence_states_at_300_K_per_cm3": 1.2e+21, "valence_top_at": "near k = (0, 0, 0.33)", "distance_to_the_next_valence_band_eV": 0.0}, "ground_state": {"method": "r²SCAN", "program": "dft", "energy_above_hull_meV_per_atom": 0, "magnetic_order": "none"}, "notes_on_the_results": {"on_the_method": {"known_error": "We have no test on bands as narrow as its holes', whose masses depend strongly on the functional, and whose real carriers often hop as small polarons, while in our tests the electrons' masses of 12 semiconductors were 8% off HSE06's."}}, "run_times": {"this_property": ["r²SCAN single point with band energies, 5 runs (23 atoms, 36 k-points): from 13 s (bands at 31 k-points) to 96 s (bands at 320 k-points) on 16 vCPUs, summing to 5.0 min.", "r²SCAN single point with band energies, 2 runs (23 atoms, 36 k-points): 13 s (bands at 1 k-point) and 23 s (bands at 21 k-points) on 4 vCPUs (AMD EPYC).", "BoltzTraP2, band interpolation and Boltzmann transport (23 atoms, 9 bands, 453 irreducible k-points): 16 s on 4 vCPUs (Intel Xeon).", "Together these used 84 vCPU-minutes."]}}